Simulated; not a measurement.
{"formula": "Rb2SrOs2O7", "space_group": "I4/mmm", "property": "Mössbauer parameters", "of": {"nucleus": "189Os"}, "method": {"name": "r²SCAN", "program": "dft", "known_error": "These runs use the DFT code's usual PAW data, as the ground state did."}, "notes": ["The parameters are for atoms at rest. Velocities are for the γ ray of 36.2 keV. The coupling is eQVzz, for the ground level's tabulated quadrupole moment Q of +860 mb (Stone, IAEA, INDC(NDS)-0833, 2021).", "The hyperfine field rests on the calculated magnetic order, leaves out its orbital and dipolar parts, which can be as large, and isn't given as a value. It has hardly been tested at this nucleus, and may be several times off.", "The isomer shift is against a source of ¹⁸⁹Ir, from the density at the nucleus by a straight line that is fitted to the measured shifts of 5 sites. So few sites, none of them in an alloy, make the known error itself unsure, and three of them are complex ions, which we calculated in salts of our own choice. We haven't compared this nucleus's calculated couplings with measured ones.", "Spin–orbit coupling is left out, which can move the gradients at and beside Os. In our tests it moved some heavy elements' by next to nothing, and Bi's in Bi₂Se₃ by over half.", "The gradients are those of the magnetic state, whose order, uneven filling of the orbitals or slight distortion can give a site a gradient or an asymmetry that the structure's symmetry forbids.", "The gradient at Os depends on how its open d shell is filled, which spin–orbit coupling, left out here, can change. In our tests on four salts of Fe with nearly degenerate d orbitals, the splittings were mostly 1.6 to 3 times too large.", "The remaining notes are on the crystal's structure and ground state.", "With spin–orbit coupling a gap in r²SCAN is usually too narrow, so it needn't be nearer the real one than the gap without.", "The magnetic orders were compared without spin–orbit coupling, which is strong on Os, and can change which is lowest.", "r²SCAN can choose the wrong magnetic order, or give one to a crystal that really has none."], "caution": "The crystal's structure or ground state is in some doubt; see the notes after the results.", "structure": {"cell": {"a": 3.92, "c": 22.241}, "sites": [["Rb", "4e", 0, 0, 0.1914], ["Sr", "2a", 0, 0, 0], ["Os", "4e", 0, 0, 0.4083], ["O", "2b", 0, 0, 0.5], ["O", "4e", 0, 0, 0.3246], ["O", "8g", 0, 0.5, 0.0854]], "relaxed_in": "r²SCAN", "starting_structure": "a calculated one from the Open Quantum Materials Database"}, "values": {"sites": {"Os": {"isomer_shift_mm_per_s": 0.26, "quadrupole_coupling_mm_per_s": -15.62, "Vzz_1e21_V_per_m2": -21.9, "asymmetry": 0, "Vzz_axis": "along c (towards a neighbouring O)", "contact_hyperfine_field_T": null}}}, "ground_state": {"method": "r²SCAN", "program": "dft", "energy_above_hull_meV_per_atom": 12, "magnetic_order": "antiferromagnetic"}, "notes_on_the_results": {"notes": ["At Os the calculation gives a contact hyperfine field of size 92.2 T.", "By Löwdin's projections in the DFT code, Os's d orbitals hold 5.79 electrons, and dxy + dx²−y² − (dxz + dyz)/2 − dz² is −0.10, with z along the axis of Vzz. These counts move charge from anions to cations, so they compare only between sites with like neighbours, and to about 0.03 electron. A positive imbalance makes Vzz more positive, but uneven p orbitals, which aren't counted, often outweigh it.", "The remaining notes are on the crystal's structure and ground state.", "Without a U, the gap in r²SCAN of a compound with moments on an open d shell can be several times too narrow."]}, "run_times": {"this_property": ["r²SCAN single point with electric field gradients (24 atoms, 189 k-points, spin-polarised): 87 s on 4 vCPUs (Intel Xeon).", "r²SCAN single point (24 atoms, 189 k-points, spin-polarised): 73 s on 16 vCPUs (Intel Xeon).", "Together these used 25 vCPU-minutes."]}}